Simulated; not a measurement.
{"formula": "Sr2Rh4Sn3Bi", "space_group": "P-4m2", "property": "plasma frequency and Fermi velocity", "method": {"name": "r²SCAN", "program": "The DFT code and BoltzTraP2 26.3.1", "known_error": "In our tests on 28 metals, its plasma frequencies missed the measured ones by 13% in the median and were mostly too high, most of all in the magnets Fe and FeSn, at 1.7 and 2.6 times the measured."}, "notes": ["BoltzTraP2 interpolated the bands from 228 irreducible k-points. The sums over the Fermi surface are at 300 K, without spin–orbit coupling. The plasma frequency is Drude's, unscreened. All electrons are taken to have one mean free path λ, which isn't calculated. Correlations that make electrons heavier are left out."], "structure": {"cell": {"a": 4.605, "c": 10.695}, "sites": [["Sr", "2g", 0, 0.5, 0.2425], ["Rh", "1a", 0, 0, 0], ["Rh", "1b", 0.5, 0.5, 0], ["Rh", "2g", 0, 0.5, 0.6323], ["Sn", "1c", 0.5, 0.5, 0.5], ["Sn", "2g", 0, 0.5, 0.8777], ["Bi", "1d", 0, 0, 0.5]], "relaxed_in": "r²SCAN", "starting_structure": "a calculated one from the Alexandria database"}, "values": {"plasma_frequency_eV": 3.37, "rms_fermi_velocity_1e5_m_per_s": 4.21, "resistivity_times_mean_free_path_1e-16_ohm_m2": 19.6, "lowest_plasma_frequency_eV": 2.05, "highest_plasma_frequency_eV": 3.87, "resistivity_times_mean_free_path_along_best_axis_1e-16_ohm_m2": 14.8, "resistivity_times_mean_free_path_along_worst_axis_1e-16_ohm_m2": 56.6}, "ground_state": {"method": "r²SCAN", "program": "dft", "energy_above_hull_meV_per_atom": 52, "magnetic_order": "none"}, "notes_on_the_results": {"notes": ["The plasma frequency is 3.87 eV in the ab plane and 2.05 along c, with a root mean square of 3.37. On their own k-mesh, these sums have 0.56 states per eV and atom at the Fermi level.", "The resistivity times λ is 14.8 × 10⁻¹⁶ Ω m² in the ab plane and 56.6 along c, with a harmonic mean of 19.6."]}, "run_times": {"this_property": ["r²SCAN single point with band energies (10 atoms, 196 k-points, bands at 40 k-points): 25 s on 4 vCPUs (AMD EPYC).", "r²SCAN single point with band energies, 4 runs (10 atoms, 196 k-points): from 15 s (bands at 105 k-points) to 38 s (bands at 320 k-points) on 16 vCPUs (AMD EPYC), summing to 1.8 min.", "BoltzTraP2, band interpolation and Boltzmann transport, 3 runs (10 atoms): from 5 s (9 bands, 40 irreducible k-points) to 5 s (11 bands, 228 irreducible k-points) on 4 vCPUs (AMD EPYC), summing to 15 s.", "Together these used 31 vCPU-minutes."]}}